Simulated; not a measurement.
{"material": "amorphous Al₉₄Nb₆ oxide", "family": "amorphous high-κ oxides", "design": {"base": "Al", "second": "Nb", "second_percent": 6, "third": null, "third_percent": 0, "fourth": null, "fourth_percent": 0, "nitrogen": 0}, "nominal_atomic_percent": {"Al": 36.72, "Nb": 2.34, "O": 60.94}, "method": "One cell of this glass, which learned potentials quenched from the melt and DFT then relaxed. One cell's values scatter about the glass's. Springs kept the hot anions from pairing. So fast a quench leaves more disorder than a real glass has, and the composition may really crystallise or unmix. VASP then calculated the cells in r²SCAN+rVV10 at one k-point, without spin. A cell counts as relaxed if no force is over 0.15 eV/Å. A learned potential proposes how the ions follow a strain or a field, and directions in which it slides are pinned. That can leave one cell's modulus a fifth too high. The moduli are Voigt's averages, an upper bound. Neighbours are counted within 1.32 times the cation's usual distance to its three nearest anions, and their means are over the cations. The mean bond length averages each kind of bond's median. The formation energy is from the elements' crystals and molecules, whose runs had their own cutoff and k-meshes, with no correction. The electrons' responses are plain r²SCAN's. The spectrum is of independent electrons on a finer mesh, with the empty bands raised by HSE06's shift. Tauc's line is fitted where α is 30,000 to 200,000 per cm, and no gap is given where it ends well below the cells' lowest transitions. The index is at 633 nm, from ε∞ in a finite field, with that spectrum's dispersion.", "check_against_measurements": {"summary": "Against measurements on dense films and bulk glasses of oxides and oxynitrides, this method's mean error, and its root-mean-square error in a change, were: density 1% low and 5% (45 cases); Young's modulus 18% low and 21% (29 cases); index 1% high and 3% (34 cases); dielectric constant κ 3% low and 37% (76 cases); Tauc gap 13% low and 23% (31 cases, and 1 with no value). Over amorphous materials of all sorts, they were 1% high and 2% for 50 bond lengths, and 1% high and 13% for 53 coordination numbers. No formation energy or thermal conductivity was compared.", "properties": {"density": {"bar": "met", "least_change_taken_as_resolved": "12%"}, "Young's modulus": {"bar": "missed, with an error in a change of 21% (23% among films), against a bar of 11% and 64% for predicting no change", "least_change_taken_as_resolved": "26%"}, "refractive index": {"bar": "missed, with an error in a change of 4.1% among films, against a bar of 3.5% and 19% for predicting no change", "least_change_taken_as_resolved": "7%"}, "dielectric constant κ": {"bar": "missed, with an error in a change of 37% (45% among films), against a bar of 15% and 90% for predicting no change", "least_change_taken_as_resolved": "57%"}, "Tauc gap": {"bar": "missed, with an error in a change of 23%, against a bar of 9% and 39% for predicting no change", "least_change_taken_as_resolved": "26%"}, "mean bond length": {"bar": "missed, with an error in a change of 2.7% among films, against a bar of 2% and 22% for predicting no change", "least_change_taken_as_resolved": "4%"}, "mean coordination number": {"bar": "missed, with an error in a change of 13% (15% among films), against a bar of 10% and 69% for predicting no change", "least_change_taken_as_resolved": "17%"}}}, "atoms_in_the_cell": {"Al": 36, "Nb": 2, "O": 59}, "density_g_per_cm3": 3.237, "youngs_modulus_gpa": 154.951, "mean_coordination": 4.579, "mean_bond_length_angstrom": 1.818, "formation_energy_ev_per_atom": -3.185, "static_dielectric_constant": 8.746, "refractive_index": 1.701, "tauc_gap_ev": 4.444, "bulk_modulus_gpa": 114.225, "shear_modulus_gpa": 60.817, "electronic_dielectric_constant": 2.84, "hse06_gap_between_levels_at_gamma_ev": 4.718, "failures": [], "structure_from_the_learned_potential": {"cubic_cell_side_angstrom": 10.273, "positions_angstrom": {"Al": [[1.121, 3.856, 7.006], [2.246, 1.768, 5.043], [4.838, 0.074, 5.469], [1.036, 5.162, 1.118], [3.703, 6.43, 1.591], [9.348, 8.303, 7.724], [6.41, 8.996, 7.199], [8.822, 2.697, 4.754], [8.66, 9.511, 5.061], [3.384, 4.963, 3.914], [0.475, 7.553, 0.26], [9.419, 6.849, 3.135], [5.976, 1.655, 7.92], [5.592, 2.837, 5.209], [1.341, 9.968, 9.31], [0.453, 2.434, 9.733], [0.621, 4.13, 3.942], [2.549, 2.872, 1.933], [5.186, 3.927, 0.95], [5.158, 9.306, 2.492], [8.343, 0.148, 9.391], [3.753, 0.96, 0.051], [7.736, 3.198, 9.556], [5.787, 8.943, 0.148], [8.928, 2.179, 1.859], [3.074, 8.059, 4.16], [6.558, 4.996, 3.896], [3.736, 8.821, 8.14], [1.076, 6.446, 5.758], [8.143, 6.682, 5.56], [9.679, 5.315, 8.394], [6.661, 4.715, 7.309], [2.872, 1.578, 7.697], [6.969, 1.075, 3.417], [1.342, 9.5, 6.025], [8.409, 9.183, 1.977]], "Nb": [[0.997, 9.987, 2.479], [3.743, 5.503, 8.6]], "O": [[6.909, 5.472, 5.766], [3.751, 1.438, 5.955], [1.562, 2.201, 6.595], [7.245, 2.034, 2.05], [0.823, 5.622, 7.25], [9.85, 6.706, 4.937], [7.416, 1.554, 8.912], [5.389, 5.726, 7.912], [1.784, 8.419, 3.043], [8.328, 0.959, 4.699], [0.365, 8.372, 8.894], [1.242, 3.405, 0.835], [4.216, 5.375, 0.179], [5.016, 0.055, 1.028], [9.73, 2.888, 3.233], [1.998, 6.698, 0.903], [2.114, 2.946, 3.758], [4.996, 7.854, 1.406], [4.419, 1.36, 8.634], [7.789, 6.318, 3.67], [2.897, 4.007, 7.81], [9.454, 0.455, 1.945], [3.065, 7.155, 8.242], [9.12, 2.884, 0.296], [2.195, 1.025, 1.973], [8.075, 4.431, 8.318], [0.195, 5.393, 2.694], [5.768, 4.801, 2.328], [4.6, 8.892, 6.516], [2.05, 1.527, 9.387], [5.998, 3.098, 6.92], [0.173, 3.583, 8.45], [4.015, 2.552, 1.004], [10.025, 0.7, 9.354], [6.116, 3.6, 9.831], [6.866, 9.604, 2.955], [5.498, 1.317, 4.289], [3.133, 9.566, 9.673], [4.761, 4.256, 4.677], [9.355, 7.666, 1.488], [9.328, 8.828, 3.58], [10.063, 3.702, 5.533], [7.204, 3.327, 4.473], [7.439, 8.381, 5.753], [7.535, 9.423, 0.397], [2.21, 10.011, 7.469], [2.911, 4.687, 2.228], [7.976, 9.273, 8.126], [5.498, 8.654, 8.753], [1.903, 5.16, 4.885], [8.797, 6.694, 7.39], [1.01, 9.279, 0.746], [9.926, 9.262, 6.32], [3.8, 6.651, 3.466], [2.067, 7.919, 5.619], [10.252, 5.836, 10.022], [1.44, 0.277, 4.602], [4.237, 9.372, 3.982], [6.217, 0.433, 6.664]]}}, "structure_relaxed_by_dft": {"cubic_cell_side_angstrom": 10.253, "positions_angstrom": {"Al": [[1.041, 3.8, 6.948], [2.258, 1.761, 5.033], [4.808, 0.088, 5.452], [1.079, 5.153, 1.129], [3.725, 6.417, 1.59], [9.341, 8.295, 7.707], [6.394, 8.973, 7.169], [8.763, 2.709, 4.745], [8.644, 9.502, 5.053], [3.368, 4.952, 3.898], [0.503, 7.541, 0.254], [9.41, 6.834, 3.124], [5.992, 1.644, 7.896], [5.504, 2.804, 5.222], [1.378, 9.969, 9.256], [0.454, 2.425, 9.716], [0.606, 4.125, 3.929], [2.533, 2.844, 1.933], [5.172, 3.918, 0.96], [5.145, 9.289, 2.487], [8.345, 0.147, 9.371], [3.769, 0.962, 0.048], [7.732, 3.201, 9.541], [5.775, 8.92, 0.135], [8.916, 2.17, 1.853], [3.05, 8.039, 4.158], [6.514, 4.989, 3.909], [3.704, 8.819, 8.105], [1.077, 6.424, 5.763], [8.129, 6.666, 5.539], [9.674, 5.306, 8.39], [6.64, 4.705, 7.302], [2.925, 1.858, 7.731], [6.945, 1.079, 3.405], [1.355, 9.479, 6.037], [8.39, 9.161, 1.972]], "Nb": [[1.0, 9.933, 2.468], [3.666, 5.451, 8.573]], "O": [[6.88, 5.478, 5.767], [3.801, 1.558, 5.946], [1.524, 2.154, 6.565], [7.23, 2.026, 2.031], [0.883, 5.573, 7.257], [9.836, 6.673, 4.928], [7.428, 1.56, 8.883], [5.302, 5.66, 7.878], [1.74, 8.343, 3.045], [8.303, 0.964, 4.688], [0.379, 8.361, 8.875], [1.241, 3.392, 0.829], [4.173, 5.338, 0.15], [5.022, 0.056, 1.028], [9.687, 2.897, 3.234], [2.026, 6.695, 0.893], [2.094, 2.935, 3.749], [4.989, 7.831, 1.397], [4.443, 1.408, 8.636], [7.774, 6.29, 3.655], [2.904, 3.827, 7.807], [9.445, 0.451, 1.938], [3.053, 7.129, 8.238], [9.107, 2.882, 0.298], [2.188, 1.016, 1.985], [8.053, 4.451, 8.317], [0.204, 5.387, 2.686], [5.686, 4.832, 2.338], [4.574, 8.881, 6.483], [2.065, 1.552, 9.368], [6.004, 3.09, 6.909], [0.148, 3.558, 8.424], [4.011, 2.544, 1.017], [10.025, 0.7, 9.336], [6.126, 3.621, 9.841], [6.854, 9.583, 2.953], [5.466, 1.305, 4.253], [3.157, 9.56, 9.664], [4.73, 4.257, 4.688], [9.364, 7.667, 1.482], [9.311, 8.815, 3.576], [10.004, 3.711, 5.53], [7.142, 3.315, 4.461], [7.43, 8.361, 5.736], [7.525, 9.401, 0.39], [2.223, 9.963, 7.47], [2.872, 4.68, 2.214], [7.962, 9.255, 8.105], [5.482, 8.642, 8.716], [1.89, 5.134, 4.879], [8.823, 6.675, 7.365], [1.05, 9.269, 0.731], [9.91, 9.257, 6.302], [3.788, 6.637, 3.466], [2.057, 7.888, 5.621], [0.009, 5.82, 10.007], [1.511, 0.242, 4.595], [4.2, 9.362, 3.963], [6.202, 0.431, 6.635]]}}, "run_times": ["melt and quench on the learned potential PET-MAD-S 1.6 (with VASP's single points, to correct its pressure), 6 runs (97 to 103 atoms): 5,702 to 8,240 s each on 4 vCPUs (AMD EPYC).", "r²SCAN+rVV10 relaxation in VASP, 6 runs (97 to 103 atoms): 170 to 728 s each on 16 vCPUs (AMD EPYC, Intel Xeon).", "r²SCAN response to a field in VASP, 4 runs (97 to 103 atoms): 521 to 1,518 s each on 16 vCPUs (AMD EPYC, Intel Xeon).", "r²SCAN+rVV10 force constants in VASP, 4 runs (97 to 103 atoms): 473 to 520 s each on 16 vCPUs (AMD EPYC, Intel Xeon).", "r²SCAN+rVV10 elastic constants in VASP, 6 runs (97 to 103 atoms): 620 to 890 s each on 16 vCPUs (AMD EPYC, Intel Xeon).", "HSE06 levels in VASP, 4 runs (97 to 103 atoms): 73 to 123 s each on 16 vCPUs (AMD EPYC, Intel Xeon).", "r²SCAN optical spectrum in VASP, 4 runs (97 to 103 atoms): 399 to 665 s each on 16 vCPUs (AMD EPYC, Intel Xeon)."]}